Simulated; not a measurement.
{"series": "Ions by the loss of F from GeF₄₋ₙ(OH)ₙ, in the gas", "what_changes": "the number of F ligands that OH replaces, n", "about": "These values are gathered from the members' own records, and the series may have further members that aren't given here. A pair of members is compared in the methods that have both. The methods disagree on it if two put it in opposite orders, each by more than any stated margin, and it's otherwise too close to tell if one is within that margin. Signs are counted likewise. A percentage is null where the mean size is within the margin. Agreement between methods doesn't show that they're right.", "quantities": [{"quantity": "the threshold at 0 K of dissociative attachment, with the electron on what is lost, in eV", "methods_and_checks": ["A threshold is the least energy that an electron has to bring for the parts at rest, with no barrier or resonance calculated, and a negative one means that the step gives out energy. Single points in PySCF, in a triple-zeta basis with diffuse functions (quadruple zeta for CCSD(T)), on ωB97X-D3(BJ) structures, with a shared spin–orbit shift and, unless the value is vertical, zero-point energy. A member may never have been made. Each ion has the lowest form that any start reached. Other isomers weren't searched for, and may lie lower. Thresholds of attachment aren't checked against measurements."], "members": [{"member": "e⁻ + GeF4 → GeF3 + F⁻", "ωB97M-V": 1.86, "PBE0-D3(BJ)": 1.86, "r²SCAN-D4": 1.88, "B2GP-PLYP-D3(BJ)": 1.93, "CCSD(T)": 2.09}, {"member": "e⁻ + GeF3(OH) → GeF2(OH) + F⁻", "ωB97M-V": 1.94, "PBE0-D3(BJ)": 1.93, "r²SCAN-D4": 1.93, "B2GP-PLYP-D3(BJ)": 1.99, "CCSD(T)": 2.15}, {"member": "e⁻ + GeF2(OH)2 → GeF(OH)2 + F⁻", "ωB97M-V": 2.02, "PBE0-D3(BJ)": 2.0, "r²SCAN-D4": 1.99, "B2GP-PLYP-D3(BJ)": 2.06, "CCSD(T)": 2.21}, {"member": "e⁻ + GeF(OH)3 → Ge(OH)3 + F⁻", "ωB97M-V": 2.1, "PBE0-D3(BJ)": 2.07, "r²SCAN-D4": 2.05, "B2GP-PLYP-D3(BJ)": 2.12, "CCSD(T)": 2.27}], "agreement": {"margin": 0.05, "all methods": {"on_each_member's_sign": {"agree": 4, "disagree": 0}, "on_each_pair's_order": {"agree": 5, "disagree": 0, "too_close_to_tell": 1}}, "PBE0-D3(BJ) against ωB97M-V": {"on_each_member's_sign": {"agree": 4, "disagree": 0}, "on_each_pair's_order": {"agree": 6, "disagree": 0}, "mean_difference": -0.015, "mean_absolute_difference_as_percent_of_the_mean_size": 0.8, "mean_absolute_difference_in_changes_between_members_as_percent_of_their_mean_size": 12.5}, "r²SCAN-D4 against ωB97M-V": {"on_each_member's_sign": {"agree": 4, "disagree": 0}, "on_each_pair's_order": {"agree": 5, "disagree": 0, "too_close_to_tell": 1}, "mean_difference": -0.0175, "mean_absolute_difference_as_percent_of_the_mean_size": 1.4, "mean_absolute_difference_in_changes_between_members_as_percent_of_their_mean_size": 28.8}, "B2GP-PLYP-D3(BJ) against ωB97M-V": {"on_each_member's_sign": {"agree": 4, "disagree": 0}, "on_each_pair's_order": {"agree": 6, "disagree": 0}, "mean_difference": 0.045, "mean_absolute_difference_as_percent_of_the_mean_size": 2.3, "mean_absolute_difference_in_changes_between_members_as_percent_of_their_mean_size": 20.0}, "CCSD(T) against ωB97M-V": {"on_each_member's_sign": {"agree": 4, "disagree": 0}, "on_each_pair's_order": {"agree": 6, "disagree": 0}, "mean_difference": 0.2, "mean_absolute_difference_as_percent_of_the_mean_size": 10.1, "mean_absolute_difference_in_changes_between_members_as_percent_of_their_mean_size": 25.0}}}, {"quantity": "the threshold at 0 K of dissociative ionisation, in eV", "methods_and_checks": ["A threshold is the least energy that an electron has to bring for the parts at rest, with no barrier or resonance calculated, and a negative one means that the step gives out energy. Single points in PySCF, in a triple-zeta basis with diffuse functions (quadruple zeta for CCSD(T)), on ωB97X-D3(BJ) structures, with a shared spin–orbit shift and, unless the value is vertical, zero-point energy. A member may never have been made. Each ion has the lowest form that any start reached. Other isomers weren't searched for, and may lie lower. The check that follows covers only the members that are marked as within it. On 16 measured thresholds of dissociative ionisation (of halomethanes, three hydrides and three carbonyls), ωB97M-V is off by a mean of 0.25 eV (2.1%), which passes the limit of 3% that was set beforehand, as do its trends."], "members": [{"member": "e⁻ + GeF4 → GeF3⁺ + F + 2 e⁻", "ωB97M-V": 15.32, "PBE0-D3(BJ)": 15.23, "r²SCAN-D4": 15.37, "B2GP-PLYP-D3(BJ)": 15.36, "CCSD(T)": 15.46}, {"member": "e⁻ + GeF3(OH) → GeF2(OH)⁺ + F + 2 e⁻", "ωB97M-V": 14.51, "PBE0-D3(BJ)": 14.41, "r²SCAN-D4": 14.54, "B2GP-PLYP-D3(BJ)": 14.53, "CCSD(T)": 14.63}, {"member": "e⁻ + GeF2(OH)2 → GeF(OH)2⁺ + F + 2 e⁻", "ωB97M-V": 13.78, "PBE0-D3(BJ)": 13.67, "r²SCAN-D4": 13.8, "B2GP-PLYP-D3(BJ)": 13.79, "CCSD(T)": 13.9}, {"member": "e⁻ + GeF(OH)3 → Ge(OH)3⁺ + F + 2 e⁻", "ωB97M-V": 13.12, "PBE0-D3(BJ)": 13.0, "r²SCAN-D4": 13.14, "B2GP-PLYP-D3(BJ)": 13.12, "CCSD(T)": 13.23}], "agreement": {"margin": 0.05, "all methods": {"on_each_member's_sign": {"agree": 4, "disagree": 0}, "on_each_pair's_order": {"agree": 6, "disagree": 0}}, "PBE0-D3(BJ) against ωB97M-V": {"on_each_member's_sign": {"agree": 4, "disagree": 0}, "on_each_pair's_order": {"agree": 6, "disagree": 0}, "mean_difference": -0.105, "mean_absolute_difference_as_percent_of_the_mean_size": 0.7, "mean_absolute_difference_in_changes_between_members_as_percent_of_their_mean_size": 1.4}, "r²SCAN-D4 against ωB97M-V": {"on_each_member's_sign": {"agree": 4, "disagree": 0}, "on_each_pair's_order": {"agree": 6, "disagree": 0}, "mean_difference": 0.03, "mean_absolute_difference_as_percent_of_the_mean_size": 0.2, "mean_absolute_difference_in_changes_between_members_as_percent_of_their_mean_size": 1.4}, "B2GP-PLYP-D3(BJ) against ωB97M-V": {"on_each_member's_sign": {"agree": 4, "disagree": 0}, "on_each_pair's_order": {"agree": 6, "disagree": 0}, "mean_difference": 0.0175, "mean_absolute_difference_as_percent_of_the_mean_size": 0.1, "mean_absolute_difference_in_changes_between_members_as_percent_of_their_mean_size": 1.8}, "CCSD(T) against ωB97M-V": {"on_each_member's_sign": {"agree": 4, "disagree": 0}, "on_each_pair's_order": {"agree": 6, "disagree": 0}, "mean_difference": 0.123, "mean_absolute_difference_as_percent_of_the_mean_size": 0.9, "mean_absolute_difference_in_changes_between_members_as_percent_of_their_mean_size": 1.2}}}, {"quantity": "the threshold at 0 K of dissociative attachment, with the electron on what remains, in eV", "methods_and_checks": ["A threshold is the least energy that an electron has to bring for the parts at rest, with no barrier or resonance calculated, and a negative one means that the step gives out energy. Single points in PySCF, in a triple-zeta basis with diffuse functions (quadruple zeta for CCSD(T)), on ωB97X-D3(BJ) structures, with a shared spin–orbit shift and, unless the value is vertical, zero-point energy. A member may never have been made. Each ion has the lowest form that any start reached. Other isomers weren't searched for, and may lie lower. Thresholds of attachment aren't checked against measurements."], "members": [{"member": "e⁻ + GeF4 → GeF3⁻ + F", "ωB97M-V": 1.39, "PBE0-D3(BJ)": 1.42, "r²SCAN-D4": 1.55, "B2GP-PLYP-D3(BJ)": 1.54, "CCSD(T)": 1.66}, {"member": "e⁻ + GeF3(OH) → GeF2(OH)⁻ + F", "ωB97M-V": 1.9, "PBE0-D3(BJ)": 1.94, "r²SCAN-D4": 2.05, "B2GP-PLYP-D3(BJ)": 2.05, "CCSD(T)": 2.15}, {"member": "e⁻ + GeF2(OH)2 → GeF(OH)2⁻ + F", "ωB97M-V": 2.42, "PBE0-D3(BJ)": 2.46, "r²SCAN-D4": 2.56, "B2GP-PLYP-D3(BJ)": 2.56, "CCSD(T)": 2.65}, {"member": "e⁻ + GeF(OH)3 → Ge(OH)3⁻ + F", "ωB97M-V": 2.89, "PBE0-D3(BJ)": 2.92, "r²SCAN-D4": 3.0, "B2GP-PLYP-D3(BJ)": 3.01, "CCSD(T)": 3.09}], "agreement": {"margin": 0.05, "all methods": {"on_each_member's_sign": {"agree": 4, "disagree": 0}, "on_each_pair's_order": {"agree": 6, "disagree": 0}}, "PBE0-D3(BJ) against ωB97M-V": {"on_each_member's_sign": {"agree": 4, "disagree": 0}, "on_each_pair's_order": {"agree": 6, "disagree": 0}, "mean_difference": 0.035, "mean_absolute_difference_as_percent_of_the_mean_size": 1.6, "mean_absolute_difference_in_changes_between_members_as_percent_of_their_mean_size": 0.8}, "r²SCAN-D4 against ωB97M-V": {"on_each_member's_sign": {"agree": 4, "disagree": 0}, "on_each_pair's_order": {"agree": 6, "disagree": 0}, "mean_difference": 0.14, "mean_absolute_difference_as_percent_of_the_mean_size": 6.5, "mean_absolute_difference_in_changes_between_members_as_percent_of_their_mean_size": 3.2}, "B2GP-PLYP-D3(BJ) against ωB97M-V": {"on_each_member's_sign": {"agree": 4, "disagree": 0}, "on_each_pair's_order": {"agree": 6, "disagree": 0}, "mean_difference": 0.14, "mean_absolute_difference_as_percent_of_the_mean_size": 6.5, "mean_absolute_difference_in_changes_between_members_as_percent_of_their_mean_size": 2.0}, "CCSD(T) against ωB97M-V": {"on_each_member's_sign": {"agree": 4, "disagree": 0}, "on_each_pair's_order": {"agree": 6, "disagree": 0}, "mean_difference": 0.237, "mean_absolute_difference_as_percent_of_the_mean_size": 11.0, "mean_absolute_difference_in_changes_between_members_as_percent_of_their_mean_size": 4.6}}}]}